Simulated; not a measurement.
{"capacitor": "A film of tetragonal (P4mm) BaTiO₃ (001), 17 cation planes thick, ending in BaO, at −3% strain, between RuO₂-ended SrRuO₃(001) electrodes", "model": "It's a periodic stack at 0 K, which starts as one domain with abrupt, coherent interfaces, though the search may move their outermost anions. One slab of the electrode joins the film's top to the next image's bottom, which shorts the capacitor. The cell's area is 14.8 Å², each plane has 1 of the film's cations, and the electrodes are strained onto it. The strain is biaxial, and counted from the stress-free polar bulk. Below, the bulk is a crystal that is held at the film's lattice in the plane, and relaxed across it. All but three planes at each face of the film move sideways as one, so in its middle the octahedra can't tilt, nor the film polarise in its plane. Each electrode is centred on the fourfold axis of a simple perovskite's cell, and the stack is held to whatever symmetry it has.", "method": "Plane-wave PAW DFT in VASP 6.6.1 at 520 eV, with 6 irreducible k-points, Gaussian smearing of 0.15 eV and no spin. For each face the learned potential PET-MAD proposed structures, from the registries that keep a simple perovskite's fourfold axis, at one orientation of the electrode. The whole stack's atoms and its third cell vector were then relaxed in r²SCAN+rVV10, with PET-MAD proposing the steps. Every other method is a single point on that structure. A barrier is the distance from the Fermi level to the film's band edge, extrapolated to its outermost cations along the straight line of the electrostatic potential at its middle's atoms, whose slope is the field. In a polar (001) fluorite that line is fitted with a tail from each face, which falls to 31% a plane, so its field is the one that the middle would have without the faces' distortions. r²SCAN+rVV10's edges are those of a crystal that repeats the film's middle, on a Γ-centred mesh and without spin–orbit coupling. Each other method's edges are those, moved by its difference from r²SCAN+rVV10 in the bulk. r²SCAN+rVV10, PBEsol, LDA and RPBE, whose gaps are too small, are each self-consistent in the whole stack, as is TASK, whose gap is wider. The values with HSE06's edges keep r²SCAN+rVV10's potential and Fermi level in the stack. The polarisation is the Berry phase of the crystal that repeats the middle, and the displacement field adds the electrons' response to the film's field, by PBEsol's optical permittivity. A layer's offset is null where it lacks a fifth or more of the bulk's anions. A contact is a pair within 1.2 times the sum of its covalent radii, and isn't a bond where anions lie between two metals.", "known_errors": "These ideal interfaces miss our marks against measured ones, which are rough, oxidised and full of defects. Our 52 barriers with HSE06's edges are a mean of 0.6 eV (28%) off, counting three that we couldn't calculate as wholly wrong, and their changes between electrodes 0.47 eV (94%), with 71% of signs right. In GaN the Fermi level always came out too near the valence band, by up to 1.2 eV. In our own tests, HSE06 in the whole stack differed from its edges alone by a mean of 0.15 eV, and by up to 0.7 (25%). An electrode twice as thick moved two stacks' barriers by up to 0.07 eV (3%), and Quantum ESPRESSO matched VASP's PBEsol barriers to a mean of 0.01 eV (under 1%). The barriers' changes on switching also miss our mark. Eight are a mean of 0.7 eV (130%) from measured ones, which is worse than guessing no change. SrRuO₃'s screening length on BaTiO₃ is 2.1 and 3.4 times two measured ones. An electrode twice as thick moved two stacks' changes by 0.05 eV (14 and 10%). Faces of nearly the same energy can have very different barriers, and the search can miss a lower one. Between HfO₂, Hf₀.₅Zr₀.₅O₂ and ZrO₂ on one electrode, beyond the usual shift between those films, 30% of the barriers differed by over 0.25 eV (14% of their mean), and the worst by 2.5 eV, which can reverse the change on switching. So such a difference may come from the face that was found, and not from the film or electrode.", "numerical_checks": "The relaxation took 8 DFT points, and left a largest force of 0.023 eV/Å. A single point with spin ended with moments of up to 1.51 µB, on Ru, and an energy 0.670 eV a cell lower. A finer k-mesh moves PBEsol's barriers by up to 0.106 eV (5.6% of its gap), and the voltage across the film from -1.243 to -1.165 V (by 6%). Spin moves r²SCAN+rVV10's barriers by up to 0.126 eV (5.5% of its gap), and the voltage across the film from -1.441 to -1.198 V (by 17%).", "doubts": ["Some of these results are doubtful; see the notes after them."], "the_film's_bulk": {"lattice": "held at the film's in the plane", "atoms_in_its_cell": 5, "that_cell's_r²SCAN+rVV10_edges_A": [3.846, 3.846, 4.276], "angles_deg": [90.0, 90.0, 90.0], "gaps_eV": {"r²SCAN+rVV10": 2.31, "PBEsol": 1.89, "LDA": 1.83, "RPBE": 1.98, "TASK": 2.71, "HSE06": 3.45}, "the_polar_phase's_r²SCAN+rVV10_polarisation_across_the_film_uC_per_cm2": 52.2, "its_PBEsol_optical_permittivity": 5.11}, "the_electrodes": {"crystal": "cubic perovskite SrRuO₃", "face": "RuO₂-ended SrRuO₃(001)", "r²SCAN+rVV10_bulk_a_b_c_A": [3.919, 3.919, 3.919], "principal_strains_to_fit_the_film_percent": [-1.9, -1.9], "atomic_planes": 7, "atoms_in_its_first_plane": {"Ru": 1, "O": 2}}, "on_switching": {"about": "The downward state is the upward one inverted. Each electrode keeps one registry in both polarities, but its bonding can change. The effective screening length is ε₀ times the barrier's change over the displacement field's, and is negative where that bonding outweighs the imperfect screening.", "either_electrode": {"electron_barrier_with_the_polarisation_pointing_away_less_towards_it_eV": {"r²SCAN+rVV10": 1.44, "PBEsol": 1.24, "LDA": 1.22, "RPBE": 1.3, "TASK": 1.58, "the_methods_agree_in_sign": "yes", "PBEsol_on_a_finer_k-mesh": 1.16, "r²SCAN+rVV10_with_spin": 1.2}, "r²SCAN+rVV10_effective_screening_length_A": 0.156}}, "polarised_upwards": {"outcome": "It stays polar, with 82% of the bulk's polarisation across its middle.", "between_the_outermost_cation_planes_A": 33.73, "barriers_at_the_bottom_and_top_eV": {"HSE06's edges on r²SCAN+rVV10's line-up": {"for_electrons": [1.73, 0.29], "for_holes": [1.7, 3.14]}, "r²SCAN+rVV10": {"for_electrons": [1.32, -0.12], "for_holes": [0.97, 2.41]}, "PBEsol": {"for_electrons": [0.96, -0.28], "for_holes": [0.9, 2.15]}, "LDA": {"for_electrons": [0.91, -0.31], "for_holes": [0.9, 2.12]}, "RPBE": {"for_electrons": [1.06, -0.24], "for_holes": [0.9, 2.2]}, "TASK": {"for_electrons": [1.54, -0.04], "for_holes": [1.15, 2.73]}, "PBEsol_on_a_finer_k-mesh": {"for_electrons": [0.99, -0.17], "for_holes": [0.88, 2.04]}, "r²SCAN+rVV10_with_spin": {"for_electrons": [1.19, -0.01], "for_holes": [1.1, 2.3]}}, "upward_field_in_the_film_MV_per_cm": {"r²SCAN+rVV10": -4.3, "PBEsol": -3.7, "LDA": -3.6, "RPBE": -3.9, "TASK": -4.7}, "r²SCAN+rVV10_in_the_middle": {"upward_polarisation_of_its_structure_at_no_field_uC_per_cm2": 42.9, "upward_displacement_field_uC_per_cm2": 40.9, "strain_across_the_film_percent": -1.3}, "r²SCAN+rVV10_cation_planes_from_the_bottom": {"height_A": [0.0, 2.17, 4.2, 6.41, 8.42, 10.63, 12.64, 14.85, 16.86, 19.07, 21.08, 23.28, 25.3, 27.5, 29.51, 31.69, 33.73], "cations'_offset_above_their_layer's_anions_A": [0.15, 0.18, 0.18, 0.19, 0.18, 0.19, 0.18, 0.19, 0.18, 0.19, 0.18, 0.19, 0.18, 0.19, 0.17, 0.18, 0.18], "that_offset_in_the_bulk_A": [0.24, 0.24, 0.24, 0.24, 0.24, 0.24, 0.24, 0.24, 0.24, 0.24, 0.24, 0.24, 0.24, 0.24, 0.24, 0.24, 0.24], "states_at_the_Fermi_level_per_eV_and_cation": [0.015, 0.0032, 0.00023, 3.4e-05, 1.1e-06, 1.1e-06, 1.5e-08, 1.1e-07, 3.7e-09, 1.6e-06, 6.5e-08, 2.8e-05, 2.5e-06, 0.00061, 0.00041, 0.019, 0.026], "cations'_mean_Bader_charge_e": [1.57, 2.28, 1.56, 2.28, 1.56, 2.28, 1.56, 2.28, 1.56, 2.28, 1.56, 2.28, 1.56, 2.28, 1.56, 2.27, 1.55]}, "r²SCAN+rVV10_interfaces": {"bottom": {"outermost_cations_to_the_electrode's_first_plane_A": 2.19, "that_plane's_buckling_A": 0.11, "outermost_non-metals'_heights_beyond_those_cations_A": {"O": [0.15]}, "contacts_from_the_film_to_the_electrode": [{"pair": "O–Ru", "per_nm2": 6.8, "shortest_and_mean_A": [1.97, 1.97]}, {"pair": "Ba–O", "per_nm2": 27.0, "shortest_and_mean_A": [2.94, 2.94]}, {"pair": "Ba–Ru", "per_nm2": 27.0, "shortest_and_mean_A": [3.45, 3.45]}, {"pair": "Ba–Sr", "per_nm2": 6.8, "shortest_and_mean_A": [4.17, 4.17]}], "Bader_charge_of_the_electrode's_nearer_half_e_per_nm2": -0.74, "outermost_non-metals'_mean_Bader_charges_e": {"O": -1.17}, "search": "Of 2 structures relaxed on PET-MAD, no other was distinct and low enough to try in DFT."}, "top": {"outermost_cations_to_the_electrode's_first_plane_A": 1.98, "that_plane's_buckling_A": 0.02, "outermost_non-metals'_heights_beyond_those_cations_A": {"O": [-0.18]}, "contacts_from_the_film_to_the_electrode": [{"pair": "O–Ru", "per_nm2": 6.8, "shortest_and_mean_A": [2.17, 2.17]}, {"pair": "Ba–O", "per_nm2": 27.0, "shortest_and_mean_A": [2.75, 2.75]}, {"pair": "Ba–Ru", "per_nm2": 27.0, "shortest_and_mean_A": [3.37, 3.37]}, {"pair": "Ba–Sr", "per_nm2": 6.8, "shortest_and_mean_A": [4.03, 4.03]}], "Bader_charge_of_the_electrode's_nearer_half_e_per_nm2": -2.21, "outermost_non-metals'_mean_Bader_charges_e": {"O": -1.22}, "search": "Of 2 structures relaxed on PET-MAD, no other was distinct and low enough to try in DFT."}}, "r²SCAN+rVV10_structure": {"formula": "Ba9O36Ti8Ru4Sr3", "cell_A": [[3.846, 0.0, 0.0], [0.0, 3.846, 0.0], [0.0, 0.0, 50.04]], "atoms_x_y_z_A": "O 0.00 1.92 -6.26; O 1.92 0.00 -6.26; Ru 1.92 1.92 -6.22; O 1.92 1.92 -4.23; Sr 0.00 0.00 -4.17; O 0.00 1.92 -2.23; O 1.92 0.00 -2.23; Ru 1.92 1.92 -2.12; O 1.92 1.92 -0.15; Ba 0.00 0.00 0.00; O 1.92 0.00 2.00; O 0.00 1.92 2.00; Ti 1.92 1.92 2.17; O 1.92 1.92 4.02; Ba 0.00 0.00 4.20; O 1.92 0.00 6.21; O 0.00 1.92 6.21; Ti 1.92 1.92 6.41; O 1.92 1.92 8.24; Ba 0.00 0.00 8.42; O 1.92 0.00 10.43; O 0.00 1.92 10.43; Ti 1.92 1.92 10.63; O 1.92 1.92 12.47; Ba 0.00 0.00 12.64; O 1.92 0.00 14.65; O 0.00 1.92 14.65; Ti 1.92 1.92 14.85; O 1.92 1.92 16.68; Ba 0.00 0.00 16.86; O 1.92 0.00 18.87; O 0.00 1.92 18.87; Ti 1.92 1.92 19.07; O 1.92 1.92 20.90; Ba 0.00 0.00 21.08; O 1.92 0.00 23.09; O 0.00 1.92 23.09; Ti 1.92 1.92 23.28; O 1.92 1.92 25.12; Ba 0.00 0.00 25.30; O 1.92 0.00 27.31; O 0.00 1.92 27.31; Ti 1.92 1.92 27.50; O 1.92 1.92 29.34; Ba 0.00 0.00 29.51; O 1.92 0.00 31.51; O 0.00 1.92 31.51; Ti 1.92 1.92 31.69; O 1.92 1.92 33.54; Ba 0.00 0.00 33.73; O 0.00 1.92 35.70; O 1.92 0.00 35.70; Ru 1.92 1.92 35.72; O 1.92 1.92 37.70; Sr 0.00 0.00 37.75; O 0.00 1.92 39.73; O 1.92 0.00 39.73; Ru 1.92 1.92 39.76; O 1.92 1.92 41.76; Sr 0.00 0.00 41.79"}}, "notes_on_the_results": {"doubts": ["In this stack, a finer k-mesh moves PBEsol's barriers by up to 0.106 eV (5.6% of its gap), and the voltage across the film from -1.243 to -1.165 V (by 6%).", "In this stack, spin moves r²SCAN+rVV10's barriers by up to 0.126 eV (5.5% of its gap), and the voltage across the film from -1.441 to -1.198 V (by 17%).", "In this stack, in r²SCAN+rVV10 a band edge at a face is within 0.3 eV of the Fermi level or past it, so carriers may spill into the film and screen it more than they would with the true gap."]}, "run_times": ["r²SCAN+rVV10 relaxation of the film's bulk crystal in VASP, 2 runs (5 atoms): 332 to 494 s each on 32 vCPUs (AMD EPYC).", "r²SCAN+rVV10, PBEsol, LDA, RPBE, TASK band edges of the film's bulk crystal in VASP (5 atoms): 63 s on 32 vCPUs (AMD EPYC).", "HSE06 band edges of the film's bulk crystal in VASP (5 atoms): 1,057 s on 32 vCPUs (AMD EPYC).", "r²SCAN+rVV10 Berry phases and PBEsol optical permittivity of the film's bulk crystal in VASP (5 atoms): 450 s on 32 vCPUs (AMD EPYC).", "r²SCAN+rVV10 relaxation of an electrode's bulk crystal in VASP (5 atoms): 482 s on 16 vCPUs (AMD EPYC).", "search for an interface's structure with the learned potential PET-MAD, 2 runs (35 atoms): 54 to 57 s each on 8 vCPUs (Intel Xeon).", "first relaxation of a capacitor with the learned potential PET-MAD (60 atoms): 19 s on 8 vCPUs (Intel Xeon).", "r²SCAN+rVV10 relaxation of a capacitor in VASP, with steps from PET-MAD (60 atoms): 2,367 s on 32 vCPUs (Intel Xeon).", "r²SCAN+rVV10 single point of a capacitor in VASP, with Bader charges by critic2 (60 atoms): 287 s on 32 vCPUs (AMD EPYC).", "PBEsol, LDA, RPBE single points of a capacitor in VASP (60 atoms): 445 s on 32 vCPUs (AMD EPYC).", "PBEsol single point of a capacitor in VASP (60 atoms): 402 s on 32 vCPUs (Intel Xeon).", "r²SCAN+rVV10 single point of a capacitor with spin in VASP (60 atoms): 1,835 s on 32 vCPUs (AMD EPYC).", "TASK single point of a capacitor in VASP (60 atoms): 293 s on 32 vCPUs (AMD EPYC).", "r²SCAN+rVV10 band edges and Berry phase of a crystal that repeats the film's middle in VASP (5 atoms): 93 s on 32 vCPUs (AMD EPYC)."]}